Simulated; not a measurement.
{"formula": "C17H14ClN3O4S", "space_group": "P-1", "property": "electric field gradients and quadrupole couplings", "method": {"name": "r²SCAN+rVV10", "program": "dft", "known_error": "In our tests on 74 crystals, 83 quadrupole couplings of various elements lay typically 10% from the measured ones, and within 25% four times in five, though small ones can be far off."}, "notes": ["The gradients are for atoms at rest. Vzz is the tensor's principal value of largest size. A coupling is the size of eQVzz/h, for the isotope's tabulated quadrupole moment Q (Stone, IAEA, INDC(NDS)-0833, 2021). A site's number counts its element's sites in the structure's order.", "Our tests had no ²H, and no ¹⁴N in a molecule. Where water or a CH₃, NH₃ or NH₄ group turns, a measured coupling is an average, and can be far smaller.", "The remaining notes are on the crystal's structure and ground state.", "In a crystal of molecules, the gap in r²SCAN+rVV10 was typically 35 to 45% narrower than by G₀W₀ in our tests."], "caution": "Some of these results are doubtful; see the notes after them.", "values": {"sites": {"C1": {"Vzz_1e21_V_per_m2": -2.25, "asymmetry": 0.95}, "C2": {"Vzz_1e21_V_per_m2": 2.89, "asymmetry": 0.33}, "C3": {"Vzz_1e21_V_per_m2": -2.17, "asymmetry": 0.08}, "C4": {"Vzz_1e21_V_per_m2": 1.06, "asymmetry": 0.29}, "C5": {"Vzz_1e21_V_per_m2": -2.65, "asymmetry": 0.97}, "C6": {"Vzz_1e21_V_per_m2": 2.48, "asymmetry": 0.2}, "C7": {"Vzz_1e21_V_per_m2": -3.44, "asymmetry": 0.8}, "C8": {"Vzz_1e21_V_per_m2": 2.73, "asymmetry": 0.26}, "C9": {"Vzz_1e21_V_per_m2": 2.5, "asymmetry": 0.2}, "C10": {"Vzz_1e21_V_per_m2": -1.43, "asymmetry": 0.75}, "C11": {"Vzz_1e21_V_per_m2": 1.04, "asymmetry": 0.24}, "C12": {"Vzz_1e21_V_per_m2": 2.86, "asymmetry": 0.3}, "C13": {"Vzz_1e21_V_per_m2": 2.47, "asymmetry": 0.17}, "C14": {"Vzz_1e21_V_per_m2": 4.11, "asymmetry": 0.21}, "C15": {"Vzz_1e21_V_per_m2": 2.61, "asymmetry": 0.08}, "C16": {"Vzz_1e21_V_per_m2": -3.35, "asymmetry": 0.47}, "C17": {"Vzz_1e21_V_per_m2": 3.57, "asymmetry": 0.73}, "H1": {"Vzz_1e21_V_per_m2": 2.82, "asymmetry": 0.04, "isotope": "2H", "quadrupole_coupling_size_MHz": 0.195, "highest_NQR_line_MHz": 0.148}, "H2": {"Vzz_1e21_V_per_m2": 2.8, "asymmetry": 0.03, "isotope": "2H", "quadrupole_coupling_size_MHz": 0.193, "highest_NQR_line_MHz": 0.147}, "H3": {"Vzz_1e21_V_per_m2": 2.79, "asymmetry": 0.03, "isotope": "2H", "quadrupole_coupling_size_MHz": 0.193, "highest_NQR_line_MHz": 0.146}, "H4": {"Vzz_1e21_V_per_m2": 2.8, "asymmetry": 0.04, "isotope": "2H", "quadrupole_coupling_size_MHz": 0.193, "highest_NQR_line_MHz": 0.147}, "H5": {"Vzz_1e21_V_per_m2": 2.8, "asymmetry": 0.04, "isotope": "2H", "quadrupole_coupling_size_MHz": 0.193, "highest_NQR_line_MHz": 0.147}, "H6": {"Vzz_1e21_V_per_m2": 2.79, "asymmetry": 0.03, "isotope": "2H", "quadrupole_coupling_size_MHz": 0.193, "highest_NQR_line_MHz": 0.146}, "H7": {"Vzz_1e21_V_per_m2": 2.83, "asymmetry": 0.07, "isotope": "2H", "quadrupole_coupling_size_MHz": 0.196, "highest_NQR_line_MHz": 0.15}, "H8": {"Vzz_1e21_V_per_m2": 2.92, "asymmetry": 0.07, "isotope": "2H", "quadrupole_coupling_size_MHz": 0.202, "highest_NQR_line_MHz": 0.155}, "H9": {"Vzz_1e21_V_per_m2": 2.83, "asymmetry": 0.07, "isotope": "2H", "quadrupole_coupling_size_MHz": 0.196, "highest_NQR_line_MHz": 0.15}, "H10": {"Vzz_1e21_V_per_m2": 2.89, "asymmetry": 0.06, "isotope": "2H", "quadrupole_coupling_size_MHz": 0.2, "highest_NQR_line_MHz": 0.153}, "H11": {"Vzz_1e21_V_per_m2": 2.83, "asymmetry": 0.07, "isotope": "2H", "quadrupole_coupling_size_MHz": 0.196, "highest_NQR_line_MHz": 0.15}, "H12": {"Vzz_1e21_V_per_m2": 3.33, "asymmetry": 0.15, "isotope": "2H", "quadrupole_coupling_size_MHz": 0.23, "highest_NQR_line_MHz": 0.181}, "H13": {"Vzz_1e21_V_per_m2": 2.77, "asymmetry": 0.04, "isotope": "2H", "quadrupole_coupling_size_MHz": 0.191, "highest_NQR_line_MHz": 0.146}, "H14": {"Vzz_1e21_V_per_m2": 2.97, "asymmetry": 0.07, "isotope": "2H", "quadrupole_coupling_size_MHz": 0.205, "highest_NQR_line_MHz": 0.157}, "O1": {"Vzz_1e21_V_per_m2": -21.7, "asymmetry": 0.74, "isotope": "17O", "quadrupole_coupling_size_MHz": 13.4, "highest_NQR_line_MHz": 3.7}, "O2": {"Vzz_1e21_V_per_m2": -14.3, "asymmetry": 0.14, "isotope": "17O", "quadrupole_coupling_size_MHz": 8.86, "highest_NQR_line_MHz": 2.65}, "O3": {"Vzz_1e21_V_per_m2": -19.5, "asymmetry": 0.93, "isotope": "17O", "quadrupole_coupling_size_MHz": 12.0, "highest_NQR_line_MHz": 3.22}, "O4": {"Vzz_1e21_V_per_m2": -22.1, "asymmetry": 0.69, "isotope": "17O", "quadrupole_coupling_size_MHz": 13.7, "highest_NQR_line_MHz": 3.81}, "N1": {"Vzz_1e21_V_per_m2": -7.11, "asymmetry": 0.28, "isotope": "14N", "quadrupole_coupling_size_MHz": 3.51, "highest_NQR_line_MHz": 2.88}, "N2": {"Vzz_1e21_V_per_m2": -2.42, "asymmetry": 0.24, "isotope": "14N", "quadrupole_coupling_size_MHz": 1.19, "highest_NQR_line_MHz": 0.966}, "N3": {"Vzz_1e21_V_per_m2": -6.49, "asymmetry": 0.46, "isotope": "14N", "quadrupole_coupling_size_MHz": 3.21, "highest_NQR_line_MHz": 2.78}, "S": {"Vzz_1e21_V_per_m2": 17.8, "asymmetry": 0.8, "isotope": "33S", "quadrupole_coupling_size_MHz": 29.8, "highest_NQR_line_MHz": 16.4}, "Cl": {"Vzz_1e21_V_per_m2": 34.8, "asymmetry": 0.13, "Vzz_axis": "towards a neighbouring C", "isotope": "35Cl", "quadrupole_coupling_size_MHz": 68.7, "highest_NQR_line_MHz": 34.4}}}, "structure": {"cell": {"a": 7.151, "b": 7.601, "c": 15.525, "alpha": 92.9, "beta": 95.15, "gamma": 98.55}, "sites": [["C", "2i", 0.009, 0.3123, 0.436], ["C", "2i", 0.0146, 0.1969, 0.5806], ["C", "2i", 0.0812, 0.7821, 0.4987], ["C", "2i", 0.1289, 0.1583, 0.2119], ["C", "2i", 0.2038, 0.2757, 0.5934], ["C", "2i", 0.2008, 0.3879, 0.4513], ["C", "2i", 0.2123, 0.4013, 0.9268], ["C", "2i", 0.2401, 0.2244, 0.9217], ["C", "2i", 0.2492, 0.505, 0.0045], ["C", "2i", 0.2724, 0.7678, 0.6335], ["C", "2i", 0.272, 0.8876, 0.1682], ["C", "2i", 0.2967, 0.3702, 0.5306], ["C", "2i", 0.3085, 0.1502, -0.004], ["C", "2i", 0.3111, 0.0825, 0.2015], ["C", "2i", 0.3182, 0.4304, 0.0783], ["C", "2i", 0.3484, 0.2535, 0.0739], ["C", "2i", 0.4262, 0.0989, 0.2903], ["H", "2i", 0.0543, 0.8758, 0.3698], ["H", "2i", 0.0425, 0.1491, 0.1498], ["H", "2i", 0.0477, 0.082, 0.2574], ["H", "2i", 0.1578, 0.2975, 0.2366], ["H", "2i", 0.1769, 0.8734, 0.1083], ["H", "2i", 0.2029, 0.8066, 0.2157], ["H", "2i", 0.2138, 0.1478, 0.8601], ["H", "2i", 0.2269, 0.6428, 0.0067], ["H", "2i", 0.2696, 0.4587, 0.4009], ["H", "2i", 0.3353, 0.0135, 0.9927], ["H", "2i", 0.3524, 0.5092, 0.1395], ["H", "2i", 0.3703, 0.7237, 0.7566], ["H", "2i", 0.4046, 0.8397, 0.1565], ["H", "2i", 0.4447, 0.4244, 0.5459], ["O", "2i", 0.2521, 0.1358, 0.7193], ["O", "2i", 0.3705, 0.0153, 0.3506], ["O", "2i", 0.4317, 0.1861, 0.1458], ["O", "2i", 0.4615, 0.36, 0.6947], ["N", "2i", 0.1032, 0.6798, 0.6391], ["N", "2i", 0.3129, 0.2566, 0.6744], ["N", "2i", 0.4072, 0.7855, 0.7027], ["S", "2i", 0.3157, 0.8638, 0.536], ["Cl", "2i", 0.1339, 0.4962, 0.8331]], "relaxed_in": "r²SCAN+rVV10", "starting_structure": "a measured one from the Crystallography Open Database"}, "ground_state": {"method": "r²SCAN+rVV10", "program": "dft", "energy_above_hull_meV_per_atom": 327, "magnetic_order": "none"}, "notes_on_the_results": {"notes": ["By Löwdin's projections, Cl's p orbital along the axis of Vzz holds 1.27 electrons, and the two across it 1.94 each on average. These counts move charge from anions to cations, so they compare only between sites with like neighbours, and to about 0.03 electron. In our tests such counts followed large changes of a gradient, but not always those of about 10%.", "Where the asymmetry is near 1, Vzz's sign and axis say little.", "The remaining notes are on the crystal's structure and ground state.", "Its volume ends 6% smaller than in the measured structure from which it began. The calculation leaves out thermal and zero-point expansion."]}, "run_times": {"this_property": ["r²SCAN+rVV10 single point with electric field gradients (80 atoms, 60 k-points): 66 s on 16 vCPUs (Intel Xeon).", "r²SCAN+rVV10 single point (80 atoms, 60 k-points): 88 s on 16 vCPUs (Intel Xeon).", "Together these used 41 vCPU-minutes."]}}